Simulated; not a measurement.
{"formula": "B8O", "space_group": "Cm", "property": "refractive index and optical absorption", "method": {"name": "r²SCAN by independent particles, moved to HSE06's gap, without excitons, local fields, phonons or spin–orbit coupling", "program": "dft", "known_error": "In our tests on 54 crystals with direct gaps over 1.2 eV, it missed the refractive index measured below the gap by 3% on average, while Abbe numbers were about a quarter too high, and absorption near the edge was often only half the measured."}, "notes": ["The onsets share the error of HSE06's gap. In our tests on 150 semiconductors to which it gave 1 to 4 eV, HSE06 missed the measured gap by 0.3 eV on average, and was up to about 1 eV too narrow in ionic ones.", "Coordinates of k are in the reciprocal axes of the conventional cell.", "The remaining notes are on the crystal's structure and ground state.", "The gap in r²SCAN is typically 20 to 30% too narrow, by our tests."], "values": {"refractive_index_at_long_wavelengths": 2.49, "electronic_permittivity": 6.22, "refractive_index_at_589_nm": 2.58, "refractive_index_at_589_nm_by_polarisation": {"at 3° from c": 2.57, "nearly perpendicular to the bc plane": 2.58, "along b": 2.58}, "birefringence_at_long_wavelengths": 0.011, "birefringence_at_589_nm": 0.014, "abbe_number": 25, "onset_of_direct_absorption_at_1_per_μm_eV": 3.69, "onset_above_band_gap_eV": 0.54, "onset_of_direct_absorption_at_10_per_μm_eV": 4.63, "direct_absorption_at_589_nm_per_μm": 0, "efficiency_of_an_ideal_solar_cell_0.5_μm_thick_by_direct_absorption_percent": 0.4}, "structure": {"cell": {"a": 8.77, "b": 5.301, "c": 9.117, "beta": 110.2}, "sites": [["B", "2a", 0, 0, 0], ["B", "2a", 0.0739, 0, 0.655], ["B", "2a", 0.2031, 0, 0.9864], ["B", "2a", 0.3724, 0, 0.1438], ["B", "2a", 0.4973, 0, 0.4758], ["B", "2a", 0.5792, 0, 0.1527], ["B", "2a", 0.7053, 0, 0.4829], ["B", "2a", 0.8664, 0, 0.6534], ["B", "4b", 0.0023, 0.2204, 0.2065], ["B", "4b", 0.0751, 0.2609, 0.9216], ["B", "4b", 0.0768, 0.2349, 0.4134], ["B", "4b", 0.2022, 0.1659, 0.8186], ["B", "4b", 0.2068, 0.3305, 0.3138], ["B", "4b", 0.3672, 0.3344, 0.8245], ["B", "4b", 0.3714, 0.1698, 0.3094], ["B", "4b", 0.4949, 0.2373, 0.7179], ["O", "2a", 0.1029, 0, 0.5047], ["O", "2a", 0.4654, 0, 0.6264], ["O", "2a", 0.6107, 0, 0.0067]], "relaxed_in": "r²SCAN", "starting_structure": "a calculated one from the Materials Project"}, "ground_state": {"method": "r²SCAN", "program": "dft", "energy_above_hull_meV_per_atom": 20, "magnetic_order": "none"}, "notes_on_the_results": {"notes": ["Every transition is moved up by 0.74 eV, which makes the least direct gap 3.65 eV, as in HSE06. The band gap in HSE06 is 3.15 eV, and without phonons nothing is absorbed between the two.", "The transition across r²SCAN's least direct gap, at a point near k = (0.37, 0.54, −0.28), is weak: its Kane energy 2|p|²/m is 0.21 eV, as a mean over polarisations. The first transition at that point whose mean Kane energy is 1 eV or more lies 1.67 eV higher.", "Some polarisation reaches 1 per μm at 3.65 eV, and at 3.97 eV all of them do, a spread of 0.32 eV. The first polarisation lies at 53° from a and the last along b, 90° apart.", "Up to 11 eV, the mean ε₂, smoothed, has a peak of 11 at 7.2 eV.", "Sunlight (AM1.5G) offers 1.2 mA/cm² above the band gap of 3.15 eV, of which a film 500 nm thick on a mirror, with no reflection at its front, absorbs 0.2 by direct transitions. With only the radiative loss of a perfect absorber with that gap, a film's efficiency would be 0.4%."]}, "run_times": {"this_property": ["HSE06 single point with band energies (27 atoms, 63 k-points, bands at 7 k-points): 19 s on 16 vCPUs (AMD EPYC 9R45).", "r²SCAN single point with independent-particle optics, 2 runs (27 atoms, 96 k-points): 29 s (1 k-point for the optics, 36 empty bands) and 4.4 min (56 empty bands) on 4 vCPUs (AMD EPYC).", "Together these used 25 vCPU-minutes."]}}